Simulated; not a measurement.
{"formula": "CaY2S3", "space_group": "P-3m1", "property": "orbital make-up of the electronic states", "method": {"name": "r²SCAN, with Löwdin's projections of the states", "program": "our DFT code", "known_error": "In our tests on 61 crystals, our DFT code and VASP agreed within 0.05 eV on a centre and 1 point on a share nine times in ten, but another choice of orbitals often changes a share by 10 to 60% of itself, and typically moves a centre by 0.1 eV, or by 0.3 for an early metal's d and 0.7 for a metal's p."}, "notes": ["Our DFT code projects the states on free atoms' orbitals, made orthogonal by Löwdin's method, and our own script averages over energy, so counts and shares are approximate.", "A shell's centre is the mean energy of the middle 80% of its filled states, over all its element's atoms, and its marks are the means around their 10% and 90% points. Its count includes its share of the bonds, so a formally empty shell has one too.", "Energies are from the Fermi level, and states are counted down to −17 eV. A shell may have gaps between its marks, so its centre is a mean and needn't be a level. Weight in a distant band can pull a mark far out, and the centre too.", "Densities of states are of both spins, and are converged to about 5%, except beside narrow peaks and in dips. Those at the Fermi level are averaged over about 0.1 eV, so beside a steep edge they take in its tail.", "The rest of the states lies in shells that aren't named, such as most elements' outer s, or in no orbital, as between the atoms. Most metals' empty p shells aren't projected on, so their neighbours' counts and shares take in part of that weight.", "The empty d shell of Ca is projected on for the shares, and not for the counts.", "The d shells of Ca and Y are wide enough to take in part of the neighbours' states, so their weight in the filled states and at the Fermi level can be too high."], "values": {"filled_shells": {"Y 4d": {"electrons_per_atom": 2.2, "centre_eV": null, "lower_mark_eV": null, "upper_mark_eV": -0.4}, "S 3p": {"electrons_per_atom": 4.9, "centre_eV": -5.27, "lower_mark_eV": -6.5, "upper_mark_eV": -4.4}}, "states_at_the_fermi_level_per_eV_per_atom": 0.3, "mean_states_per_eV_per_atom_in_ranges_from_the_fermi_level": {"−1.5 to 0 eV": 0.2, "−0.3 to 0 eV": 0.19, "0 to 0.3 eV": 0.4, "0 to 1.5 eV": 0.5}, "shares_at_the_fermi_level_percent": {"Y 4d": 73, "Ca 3d": 12, "S 3p": 7, "the rest": 8}, "states_at_the_fermi_level_per_eV_per_atom_of_its_element": {"Ca 3d": 0.22, "Y 4d": 0.65, "S 3p": 0.042}}, "structure": {"cell": {"a": 3.943, "c": 9.658}, "sites": [["Ca", "1a", 0, 0, 0], ["Y", "2d", "1/3", "2/3", 0.3449], ["S", "1b", 0, 0, 0.5], ["S", "2d", "1/3", "2/3", 0.8287]], "relaxed_in": "r²SCAN", "starting_structure": "a calculated one from the Open Quantum Materials Database"}, "ground_state": {"method": "r²SCAN", "program": "our DFT code", "energy_above_hull_meV_per_atom": 0, "magnetic_order": "none"}, "notes_on_the_results": {"notes": ["Part of Y 4d lies far down, among the s bands, which pull its lower mark down to −11.7 eV, and can pull its centre too, which comes out at −4.23 eV, so neither is given as a value.", "Within 1.5 eV of the Fermi level the density of states, per eV and atom and averaged over about 0.1 eV, is highest (0.78) at +1.45 eV. Within 1.5 eV of the Fermi level it is lowest (0.14) at the lower end of that range."]}, "run_times": {"this_property": ["Our DFT code, r²SCAN single point with density of states, 2 runs (6 atoms, 400 k-points, 2,527-point k-mesh for the density of states): 9 s each on 16 vCPUs (AMD EPYC).", "Of these, the runs added for the analysis of the shells (methods run: r²SCAN) used 2.4 vCPU-minutes.", "Of these, the runs added for the analysis of the Fermi level (methods run: r²SCAN) used 2.4 vCPU-minutes.", "A calculation may also rest on runs that weren't added for it."]}}